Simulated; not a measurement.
{"formula": "CsClO3", "space_group": "R3m", "property": "spin–orbit splittings at the band edges", "method": {"name": "r²SCAN with spin–orbit coupling", "program": "dft", "known_error": "In our tests on 11 semiconductors with no atom heavier than tellurium, r²SCAN's split-off energies were typically 5% under the measured ones (in Carrier and Wei, arXiv:cond-mat/0403409), while its gaps are usually too narrow, and its spin splittings have had only one test against measurement (Sakano et al., arXiv:1205.3005)."}, "notes": ["The bands, and so the gap, were made self-consistent with spin–orbit coupling, with no atom moved.", "Coordinates of k are in the reciprocal axes of the conventional cell.", "The remaining notes are on the crystal's structure and ground state.", "The gap in r²SCAN is typically 20 to 30% too narrow, by our tests."], "values": {"r²SCAN_gap_without_the_coupling_eV": 5.79, "r²SCAN_gap_with_the_coupling_eV": 5.76, "valence_top_at": "zone-boundary point k = (0, 0, 1.5)", "conduction_bottom_at": "zone-boundary point k = (0, 0, 1.5)", "valence_spin_splitting_meV": 4, "valence_spin_splitting_coefficient_α_eV_Å": 0.05, "conduction_spin_splitting_meV": 0, "conduction_spin_splitting_coefficient_α_eV_Å": "under 0.05"}, "structure": {"cell": {"a": 6.434, "c": 8.211}, "sites": [["Cs", "3a", 0, 0, 0], ["Cl", "3a", 0, 0, 0.4644], ["O", "9b", 0.1241, 0.8759, 0.3953]], "relaxed_in": "r²SCAN", "starting_structure": "a measured one from the Crystallography Open Database"}, "ground_state": {"method": "r²SCAN", "program": "dft", "energy_above_hull_meV_per_atom": 90, "magnetic_order": "none"}, "notes_on_the_results": {"notes": ["Without the coupling, neither edge is a threefold level that lies clear of the other bands, so no split-off energy is given.", "Spins at the valence edge: the band's two branches lie 4.4 meV apart. The edge lies 0.043 Å⁻¹ from the zone-boundary point k = (0, 0, 1.5), where time reversal makes them meet, and under 1 meV higher than the band there. Near that point they part by 2αk, with a linear coefficient α of 0.05 eV Å across [0 0 1] and next to nothing along it. The spins circle round the point at right angles to k, in Rashba's pattern. Their component along any one axis makes up at most 50% of their squared length, with each direction of k weighted by its splitting squared. Rashba's pattern makes up 100% of the spins' squared length, with the same weights.", "Spins at the conduction edge: the band's two branches lie within 1 meV of each other. Near the zone-boundary point k = (0, 0, 1.5) they have no splitting that is linear in k, or one with a coefficient under 0.05 eV Å. The fit gives about 0.019, which is too small to be resolved here."]}, "run_times": {"this_property": ["r²SCAN+SOC single point with band energies (5 atoms, 108 k-points, with a search for the band edges over many further k-points): 7 s on 16 vCPUs (AMD EPYC)."]}}